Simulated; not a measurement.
{"formula": "Si2(CN2)N2", "space_group": "Aea2", "property": "phonon-limited carrier mobility", "of": {"carriers": "electrons"}, "method": {"name": "An attempt at the iterated Boltzmann equation with all phonons and electron–phonon matrix elements in PBEsol at the structure given, dipoles and quadrupoles included, on bands that our own script fitted to HSE06's, without spin–orbit coupling", "program": "ABINIT 10.8.3, and our DFT code for HSE06's bands", "known_error": "In our tests it found imaginary phonons in several crystals that exist at 300 K, among them halides of silver and thallium, and cubic perovskites."}, "notes": ["The remaining notes are on the crystal's structure and ground state.", "The gap in r²SCAN is typically 20 to 30% too narrow, by our tests."], "structure": {"cell": {"a": 5.469, "b": 13.925, "c": 4.85}, "sites": [["Si", "8b", 0.0971, 0.2023, 0], ["C", "4a", 0, 0, 0.0488], ["N", "8b", 0.0289, 0.0856, 0.0552], ["N", "8b", 0.1257, 0.2281, 0.6544]], "relaxed_in": "r²SCAN", "starting_structure": "a calculated one from the Materials Project"}, "values": {"drift_mobility_300K_cm2_per_V_s": null}, "ground_state": {"method": "r²SCAN", "program": "our DFT code", "energy_above_hull_meV_per_atom": 85, "magnetic_order": "none"}, "notes_on_the_results": {"notes": ["No value is given, since the crystal has imaginary phonons in PBEsol at this structure, which wasn't relaxed in PBEsol. The crystal may distort, or be held by its atoms' own motion, or PBEsol may be wrong at this structure.", "The run's numbers follow all the same, and may be far off. Its mobility at 300 K came out at 24 cm²/(V s) as a mean over directions, with 3.9 along a, 41 along b and 26 along c. The imaginary phonons, which reach about 10i meV, are left out of the scattering. Real phonons near zero energy scatter too strongly, since nothing here stiffens them as the atoms' own motion would at 300 K.", "The electrons lie in two valleys near k = (0.2, 0, 0) in the cell's reciprocal vectors. The valleys' places and number are PBEsol's.", "Averaged over the electrons at 300 K, their conductivity mass is 1.04 mₑ as a mean over directions and their density-of-states mass, for all the valleys together, 2.06 mₑ. The mobility and that conductivity mass imply that they lose their momentum every 14 fs.", "With PBEsol's gap widened by 1.42 eV to HSE06's, the electronic permittivity is 3.2 as a mean over directions. The highest phonon has 312 meV.", "With a third as many wavevectors for the carriers, the mobility is 17% lower, so a finer mesh would probably raise it further."]}, "run_times": {"this_property": ["ABINIT, PBEsol search for band valleys with its ground state (14 atoms): 9.5 min on 32 vCPUs (Intel Xeon).", "ABINIT, PBEsol DFPT electron–phonon coupling with its ground state and iterative Boltzmann mobilities, completed despite an imaginary phonon (14 atoms, 48-point q-mesh, k-meshes up to 6×16×16 near the band edge): 12 h on 60 vCPUs (AMD EPYC)."]}}